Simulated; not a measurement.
{"formula": "Rb2AgCdBr5", "space_group": "Cmc2_1", "property": "band gap", "method": {"name": "HSE06, without phonons or spin–orbit coupling, but for the values that name the coupling", "program": "dft", "known_error": "In our tests on 80 compounds of Cu or Ag, HSE06 missed the measured gap by 0.35 eV on average, and was usually too narrow."}, "values": {"band_gap_eV": 3.13, "gap_type": "direct", "valence_top_at": "Γ", "conduction_bottom_at": "Γ", "least_direct_gap_eV": 3.13, "band_gap_with_spin_orbit_eV": 3.11}, "structure": {"cell": {"a": 4.322, "b": 19.225, "c": 13.732}, "sites": [["Rb", "4a", 0, 0.1123, 0], ["Rb", "4a", 0, 0.1338, 0.3815], ["Ag", "4a", 0, 0.4578, 0.2496], ["Cd", "4a", 0, 0.2088, 0.6749], ["Br", "4a", 0, 0.0662, 0.6422], ["Br", "4a", 0, 0.2855, 0.04], ["Br", "4a", 0, 0.3073, 0.3128], ["Br", "4a", 0, 0.3487, 0.6892], ["Br", "4a", 0, 0.493, 0.9235]], "relaxed_in": "r²SCAN+rVV10", "starting_structure": "a calculated one from the Alexandria database"}, "ground_state": {"method": "r²SCAN+rVV10", "program": "dft", "energy_above_hull_meV_per_atom": 22, "band_gap_eV": 2.3, "magnetic_order": "none"}, "notes_on_the_results": {"notes": ["The gap with spin–orbit coupling is HSE06's, less the 0.02 eV that the coupling takes from the gap in r²SCAN on this structure."]}, "run_times": {"this_property": ["HSE06 single point with band energies (18 atoms, 20 k-points, bands at 2 k-points): 45 s on 32 vCPUs (Intel Xeon).", "r²SCAN single point, 2 runs (18 atoms): 40 s (20 k-points) and 1.8 min (80 k-points) on 4 vCPUs (Intel Xeon).", "r²SCAN single point with band energies (18 atoms, 20 k-points, bands at 54 k-points): 30 s on 16 vCPUs (Intel Xeon).", "r²SCAN single point with band energies (18 atoms, 20 k-points, bands at 10 k-points): 40 s on 4 vCPUs (Intel Xeon).", "r²SCAN+SOC single point with band energies (18 atoms, 20 k-points, with a search for the band edges over many further k-points): 5.3 min on 16 vCPUs (Intel Xeon).", "Together these used 2.1 vCPU-hours.", "Of these, the runs added for a study of the band edges with spin–orbit coupling (methods run: r²SCAN, r²SCAN+SOC) used 1.7 vCPU-hours.", "A calculation may also rest on runs that weren't added for it."]}}